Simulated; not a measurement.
{"step": "hfac* + H2O* → Hhfac* + OH*", "abbreviations": {"Hhfac": "hexafluoroacetylacetone (enol), C5H2O2F6", "hfac": "hexafluoroacetylacetonate, C5HO2F6"}, "face": "Rh(100)", "about": "Part of a network of reactions for the thermal atomic layer deposition of Rh on itself. The slab was cut from the crystal at rev-vdW-DF2's lattice (a = 3.811 Å), and is 7.6 Å thick, with its lowest 60% of atoms held. In rev-vdW-DF2 its surface energy is 14% above that of the lowest face that was tried, (111). In rev-vdW-DF2's tests of this slab with Cl, CO and an adatom, a finer k-mesh than the energies' moved an energy of adsorption by up to 0.01 eV (0.6%), a wider cell (where the site was the same) by 0.007 eV (0.4%), and more held layers by 0.02 eV (1.1%), where the percentages are of those energies' mean size.", "method": "Plane-wave PAW DFT in our DFT code. rev-vdW-DF2 made the structures and vibrations, from starts that learned potentials proposed, and r²SCAN+rVV10, optB88-vdW and RPBE are single points on those structures. optB88-vdW is close kin to rev-vdW-DF2, so their agreement shows little, and RPBE has no dispersion, so it binds large fragments too weakly. A star marks what is adsorbed. Each fragment is alone in its cell on a clean face, where a film that grows is crowded and rough. Energies are electronic, with no zero-point energy unless they say so. The slab is Rh125, with its lowest 75 atoms held, in a cell of 1.82 nm² by 25 Å, with a dipole correction. Its k-mesh is 2×2 shifted for structures and 3×3 shifted for energies, which are extrapolated from a Gaussian smearing of 0.2 eV. Each energy had a search for lower electronic states. rev-vdW-DF2's also tested for a magnet, and the other methods have spin only where it found one. Wavenumbers are with the slab held still, so by the reduced mass the stretch of a bond to one of its atoms is too low, by up to about half where that atom is much the lighter. Reactants and products are each at their lowest found, and apart, from runs that aren't among those timed here. Atoms count as bonded within 1.22 times the sum of their covalent radii plus 0.1 Å, and hollows of different stacking aren't told apart.", "search": "The learned potential PET-MAD began 18 scans and 40 guesses with the bonds half made, and refined the lowest, which it also tried at 24 other places. Another learned potential climbed from 32 copies of the lowest tops. DFT tried 3 of the lowest paths, and a lower one may exist. Moves between sites and conformers are taken to be faster than the step. One calculator jumped between all these structures, which is the likely cause of any warning on its trajectory's energy.", "known_errors": ["Against 15 barriers of small molecules on Ru, Rh, Ir and NiAl, derived from measurements (three are those of functionals that match molecular beams, one of them RPBE), the mean absolute error was 0.41 eV (46% of the mean size) in rev-vdW-DF2, 0.50 (55%) in r²SCAN+rVV10, 0.35 (39%) in optB88-vdW and 0.16 (18%) in RPBE. On average rev-vdW-DF2 put the 7 from the gas 0.56 eV (77%) too low, the 5 splittings on the surface 0.29 eV (31%) too low and the 3 recombinations 0.28 eV (22%) too high. In rev-vdW-DF2, 29 differences between them of over 0.2 eV (0.87 on average) were 58% off, and 86% had the right sign. So rev-vdW-DF2 missed our pass mark (0.2 eV and 25%, with differences under 50% off and 85% right in sign). RPBE met it. Trends between faces are barely tested. No measured case had a halogen, a precursor or a large ligand, or was on Mo or a silicide.", "A random 162 steps were searched again on PET-MAD alone, about three times as hard and from another seed. In rev-vdW-DF2 its top was over 0.1 eV lower (about 14% of a typical barrier) in 24, and that much higher in 11. Only 10 of the lower ones were converged saddles that lead to the products, and those were at most 0.5 eV lower.", "As a test of the program alone, VASP made r²SCAN+rVV10 single points on the same structures for 1099 steps of smaller fragments without spin. Its barriers differed from our DFT code's by a mean 0.004 eV (0.6% of their mean size), and by at most 0.03."], "outcome": "The top is a saddle that was converged on DFT's forces, with a negative curvature along its mode. DFT relaxations from its two sides gave the structures before and after it. Those could stop at 0.05 eV/Å, so either may be a shelf and no true minimum.", "top_above_the_reactants_eV": {"rev-vdW-DF2": 0.03, "r²SCAN+rVV10": 0.02, "optB88-vdW": 0.02, "RPBE": 0.22, "range": "0.20 eV, of values near zero (0.01 eV without RPBE)"}, "reaction_energy_eV": {"rev-vdW-DF2": -0.32, "r²SCAN+rVV10": -0.38, "optB88-vdW": -0.31, "RPBE": -0.1, "range": "0.28 eV, 101% of their mean size (0.07 eV without RPBE)", "signs": "agree"}, "rates": {"about": "By transition-state theory, at kT/h over the highest in free energy of the top and the two sides, with no tunnelling, diffusion or count of equivalent paths. Where two fragments meet, a constant is per site, and is to be multiplied by both coverages. The adsorbate's atoms vibrate harmonically on a rigid slab, with imaginary modes and those under 50 cm⁻¹ raised to that, which understates the entropy of what is loosely bound.", "°C": [200, 300, 400], "forward": {"rev-vdW-DF2_zero_point_change_to_the_top_eV": -0.01, "rev-vdW-DF2_prefactor_over_the_top_at_300_°C_per_s": "6.7e+10", "log10_rate_constant_per_s": {"rev-vdW-DF2": [10.8, 10.7, 10.7], "r²SCAN+rVV10": [10.9, 10.8, 10.7], "optB88-vdW": [10.8, 10.8, 10.7], "RPBE": [8.7, 9.0, 9.2], "range": [2.2, 1.8, 1.5], "range_without_RPBE": [0.1, 0.1, 0.0]}}, "backward": {"rev-vdW-DF2_zero_point_change_to_the_top_eV": -0.04, "rev-vdW-DF2_prefactor_over_the_top_at_300_°C_per_s": "5.5e+12", "log10_rate_constant_per_s": {"rev-vdW-DF2": [9.4, 10.0, 10.5], "r²SCAN+rVV10": [8.8, 9.6, 10.1], "optB88-vdW": [9.6, 10.2, 10.6], "RPBE": [9.7, 10.2, 10.6], "range": [0.9, 0.6, 0.5], "range_without_RPBE": [0.8, 0.6, 0.5]}}}, "in_rev-vdW-DF2": {"apart": {"hfac*": "O to 1 Rh (×2); C to 1 Rh (×2); C to 2 Rh", "H2O*": "O to 1 Rh", "OH*": "O to 2 Rh", "Hhfac*": "O to 1 Rh (×2); C to 1 Rh (×2); C to 2 Rh"}, "along_the_path": {"before": {"eV_against_the_top_on_the_structures_mesh": -0.35, "parting_O15–H16_Å": 1.01, "forming_O6–H16_Å": 1.66, "bonded": "O to 1 Rh (×3); C to 1 Rh (×2); C to 2 Rh"}, "top": {"eV_against_the_top_on_the_structures_mesh": 0.0, "parting_O15–H16_Å": 1.51, "forming_O6–H16_Å": 1.06, "bonded": "O to 1 Rh (×3); C to 1 Rh (×2); C to 2 Rh"}, "after": {"eV_against_the_top_on_the_structures_mesh": -0.12, "parting_O15–H16_Å": 2.38, "forming_O6–H16_Å": 0.99, "bonded": "O to 1 Rh (×2); C to 1 Rh (×2); C to 2 Rh; O to 2 Rh"}}, "at_the_top": {"bonds_to_the_slab_Å": {"O1–Rh(s)": [2.01], "C2–Rh(s)": [2.14], "C3–Rh(s)": [2.27, 2.49], "C5–Rh(s)": [2.11], "O6–Rh(s)": [2.19], "O15–Rh(s)": [2.06]}, "own_bonds_Å": {"O1–C2": 1.33, "C2–C3": 1.47, "C3–C5": 1.45, "C5–O6": 1.4, "C5–C7": 1.53, "C7–F8": 1.36, "C7–F9": 1.35, "C7–F10": 1.36, "C2–C11": 1.54, "C11–F12": 1.36, "C11–F13": 1.35, "C11–F14": 1.36}, "bader_charge_e": -1.13, "bader_charges_e": {"O1": -0.97, "C2": 0.61, "C3": -0.1, "C5": 0.46, "O6": -1.04, "C7": 1.74, "F8": -0.64, "F9": -0.64, "F10": -0.61, "C11": 1.74, "F12": -0.64, "F13": -0.61, "F14": -0.64, "O15": -1.05}, "work_function_eV": {"clean": 5.37, "with_it": 5.45}, "d_band_centre_of_the_bonded_atoms_when_clean_eV": -1.69, "largest_move_of_a_slab_atom_Å": 0.17, "wavenumbers_cm-1": "122i 44 56 56 61 64 77 100 143 167 197 213 218 247 296 300 353 375 389 407 429 460 491 509 532 547 559 602 645 682 723 738 765 786 883 966 997 1052 1066 1081 1084 1117 1164 1183 1202 1229 1301 1396 2148 3078 3635", "structure_Å": "O1 0.00 0.00 1.98; C2 0.12 1.33 2.05; C3 1.43 1.99 2.06; H4 1.41 3.00 2.49; C5 2.73 1.36 2.11; O6 2.80 -0.04 2.12; C7 3.71 1.97 3.12; F8 5.00 1.58 2.88; F9 3.68 3.31 3.12; F10 3.41 1.55 4.37; C11 -0.89 1.93 3.05; F12 -2.16 1.54 2.78; F13 -0.60 1.51 4.30; F14 -0.87 3.28 3.06; O15 4.96 -1.33 1.88; H16 3.77 -0.46 2.22; H17 5.74 -1.24 2.45; Rh(s) -0.10 -0.57 0.06; Rh(s) -0.09 2.14 0.08; Rh(s) 2.68 2.15 0.16; Rh(s) 2.60 -0.59 0.01; Rh(s) 5.36 -0.53 0.03"}}, "notes": ["Whatever has over nine atoms other than H is in a wider cell than the rest. Each energy is taken against its own cell's clean slab."], "notes_on_the_results": {"doubts": ["The minimum just before the top, with the reactants side by side, lies 0.32 eV below them apart, so the barrier from there is that much higher."]}, "run_times": ["a search for a fragment's poses with the learned potential PET-MAD (139 atoms): 1,335 s on 16 vCPUs (AMD EPYC).", "a search for a step's saddles with the learned potential PET-MAD (142 atoms): 2,743 s on 16 vCPUs (AMD EPYC).", "rev-vdW-DF2 search for a saddle and its ends in our DFT code, with the learned potential PET-MAD choosing the steps (142 atoms): 4,995 s on 16 vCPUs (Intel Xeon).", "rev-vdW-DF2 relaxation of a slab in our DFT code (125 atoms): 209 s on 16 vCPUs (Intel Xeon).", "a run of our DFT code that needed more memory, 2 runs (125 to 142 atoms): 330 to 912 s each on 16 vCPUs (AMD EPYC, Intel Xeon).", "rev-vdW-DF2 single point on a slab in our DFT code, with a search for lower electronic states, 2 runs (125 to 142 atoms): 427 to 1,073 s each on 32 vCPUs (AMD EPYC, Intel Xeon).", "r²SCAN+rVV10 single point on a slab in our DFT code, with a search for lower electronic states, 2 runs (125 to 142 atoms): 493 to 561 s each on 16 vCPUs (AMD EPYC, Intel Xeon).", "optB88-vdW single point on a slab in our DFT code, with a search for lower electronic states, 2 runs (125 to 142 atoms): 151 to 454 s each on 16 vCPUs (AMD EPYC, Intel Xeon).", "RPBE single point on a slab in our DFT code, with a search for lower electronic states, 2 runs (125 to 142 atoms): 157 to 285 s each on 16 vCPUs (AMD EPYC, Intel Xeon).", "rev-vdW-DF2 single point on a slab in our DFT code, with a search for lower electronic states (125 atoms): 210 s on 16 vCPUs (Intel Xeon).", "searches for saddles and their ends with a learned potential, and not DFT (142 atoms): 32 s on one shared H100.", "rev-vdW-DF2 force constants of an adsorbate by finite differences in our DFT code, 3 runs (142 atoms): 1,782 to 5,297 s each on 16 vCPUs (AMD EPYC, Intel Xeon)."]}